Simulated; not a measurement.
{"formula": "FeSi2", "space_group": "Cmce", "property": "point defect", "of": {"defect": "Fe vacancy", "site": ["Fe", "8f", 0, 0.1932, 0.1878]}, "method": {"name": "r²SCAN supercell at one k-point, searched from several starting structures in PBEsol, corrected for its size, and set against HSE06's band edges, with the energies of the states that are stable or nearly so from a larger supercell of 144 atoms", "program": "VASP 6.6.1, with our DFT code for the band edges and the permittivity, and pydefect 0.10.1 for the correction", "known_error": "This sort of defect wasn't checked systematically, but donors' levels deeper than 0.1 eV were 0.4 eV from measured ones on average, and anion vacancies' 0.6 eV; formation energies were 0.5 eV off for Schottky and Frenkel pairs, nearly all in halides, and a like calculation of neutral oxygen vacancies was 0.8 eV off; those tests had no larger supercell."}, "notes": ["This method has missed carriers that trap themselves on low-spin Co in its oxides, so it may miss one on Fe here, and a level near a band edge may in truth be deeper.", "The remaining notes are on the crystal's structure and ground state.", "In an intermetallic compound, boride, carbide or silicide of a transition metal, the gap in r²SCAN can be too wide as well as too narrow."], "caution": "Some of these results are doubtful; see the notes after them.", "values": {"host_band_gap_eV": 1.6, "stable_charges": null, "transition_levels": [{"charges": "+2/+1", "above_valence_band_eV": null, "below_conduction_band_eV": null}, {"charges": "+1/0", "above_valence_band_eV": 0.63, "below_conduction_band_eV": 0.96}, {"charges": "0/-1", "above_valence_band_eV": null, "below_conduction_band_eV": null}, {"charges": "-1/-2", "above_valence_band_eV": null, "below_conduction_band_eV": null}], "formation_energy_with_fermi_level_at_valence_band_top_eV": {"+2": null, "+1": 2.03, "0": 2.66, "-1": null, "-2": null}, "formation_energy_with_fermi_level_in_mid_gap_eV": 2.66, "growth_for_these_energies": {"favours_the_defect": "most", "chemical_potentials_from_elements_at_0_K_eV": {"Fe": -0.85}, "in_equilibrium_with": ["elemental Si"]}, "opposite_growth": {"chemical_potentials_from_elements_at_0_K_eV": {"Fe": -0.25}, "in_equilibrium_with": ["solid FeSi from the Materials Project"], "adds_to_formation_energy_eV": 0.6}, "unpaired_electrons": {"+2": 0, "+1": 1, "0": 0, "-1": 1, "-2": 0}, "capture_of_a_carrier": {"charge_before": 1, "captures": "electron", "zero_phonon_line_eV": 0.96, "relaxation_energy_eV": 0.1, "mean_phonon_energy_meV": null, "huang_rhys_factor": null, "classical_barrier_to_nonradiative_capture_eV": null, "emission_peak_if_radiative_eV": 0.86, "emission_width_at_300_K_eV": 0.17}}, "structure": {"cell": {"a": 9.815, "b": 7.704, "c": 7.755}, "sites": [["Fe", "8d", 0.2168, 0, 0], ["Fe", "8f", 0, 0.1932, 0.1878], ["Si", "16g", 0.1267, 0.0444, 0.727], ["Si", "16g", 0.1282, 0.2265, 0.4506]], "relaxed_in": "r²SCAN", "starting_structure": "a measured one from the Crystallography Open Database"}, "ground_state": {"method": "r²SCAN", "program": "our DFT code", "energy_above_hull_meV_per_atom": 0, "magnetic_order": "none"}, "notes_on_the_results": {"notes": ["Charges from +4 to −2 were calculated, in a supercell of 72 atoms whose images lie 9.8 Å apart. There, at one mean-value k-point, away from Γ, VASP relaxed 27 defect structures with PBEsol, and then, with r²SCAN, the best at each charge that the defect held. A relaxation stops, often at its first step in the second functional, once it is predicted to gain under 4 meV more in the first or 8 meV in the second, and that gain is counted. One that runs out of steps may have up to 50 meV left. The size correction (after Kumagai and Oba) uses a static permittivity of 38 to 40 by axis. Each of two sites of Fe had its own search through the charges. The numbers here are for the site Fe2, on which the defect costs least in r²SCAN, to within 0.1 eV, in mid-gap.", "Aligned by the mean electrostatic potential, HSE06's valence-band top lies 0.30 eV below r²SCAN's, and its conduction-band bottom 0.38 eV above r²SCAN's, whose gap is 0.92 eV with the supercell's settings. Unless it is said below, a deep level stays put while those edges move, so its depth changes by that edge's shift.", "With r²SCAN, VASP also relaxed the states that are stable or nearly so in a larger supercell, of 144 atoms whose images lie 12.5 Å apart, and corrected them likewise. That changed their energies by +0.06 eV at +2, +0.03 eV at +1, +0.01 eV at 0, −0.04 eV at −1 and −0.10 eV at −2. The results include those changes, while the structures, the relaxation that follows a capture and any other state's energy are the first cell's. Counting from the valence-band top, the first cell alone gave (+2/+1) at 0.51 eV; (+1/0) at 0.65 eV; (0/−1) at 1.33 eV; (−1/−2) at 1.43 eV. Not all of that is settled.", "At a charge of −1 and −2 the electron has a wide orbital made of the band's own states, so that electron's energy is counted from the conduction-band bottom, and moves with it from r²SCAN to HSE06.", "At a charge of 0, its 8 nearest Si (at first 2.31 to 2.41 Å away) move about 0.05 Å inwards. At a charge of −1, with one unpaired electron and 53% of the atoms' spin on four Fe, its 8 nearest Si (at first 2.31 to 2.41 Å away) move by up to 0.2 Å inwards. At a charge of +1, with one unpaired electron and 46% of the atoms' spin on three Fe, its 8 nearest Si (at first 2.31 to 2.41 Å away) move by up to 0.1 Å outwards and 0.1 Å inwards. At a charge of +2, its 8 nearest Si (at first 2.31 to 2.41 Å away) move by up to 0.1 Å outwards and 0.1 Å inwards. At a charge of −2, its 8 nearest Si (at first 2.31 to 2.41 Å away) move about 0.1 Å inwards.", "At a charge of +1 the defect can capture an electron from the conduction-band bottom, which frees 0.96 eV. The atoms then move, by 0.7 amu^½ Å in mass-weighted distance, and give 0.10 eV to phonons, so the emission peaks at 0.86 eV. Of that relaxation, 0.04 eV is the correction for the cell's size, mostly for the ions' polarisation beyond it. The motion and its forces are only those within the cell. They relax too little within the cell for the phonons' energy to be told from noise, but by a classical estimate the band is 0.17 eV wide at half its height at 300 K. As it came, that energy is 40 meV, for a Huang–Rhys factor of 2.5, which is only for information. The two states' parabolas cross 1.9 eV up, which is the classical barrier to capture without light. Any error in HSE06's gap passes into these energies. With so little relaxation the barrier can't be told from noise either. In our tests in GaN, this method's emission peaks were 0.15 to 0.9 eV too low.", "The levels on the other site are only for information, and are from r²SCAN's energies in the first supercell, counted from HSE06's valence-band top. On Fe1 it costs 0.01 eV less in mid-gap, and has (+2/+1) at 0.49 eV; (+1/0) at 0.66 eV; (0/−1) at 0.78 eV. Another site is within 0.1 eV of the cheapest somewhere in the gap, and its acceptor level may differ from the reported site's by over 0.25 eV, so the real crystal may have both sites' levels.", "This method gives each carrier all of its band edge's move from r²SCAN to HSE06, or none of it, though a carrier may really take a part. Carriers that several atoms near the defect share, or that spread widely only in the larger supercell, are given none, which may leave the calculated state too low at a charge of +4, +3, +2 and +1. Carriers in a wide orbital are given all of it, which raises the calculated state by 0.6 eV at a charge of +4, 0.3 eV at +3, 0.4 eV at −1 and 0.8 eV at −2, and may be too much. So the energy at a charge of +4, +3, +2, −1 or −2 turns on that, and isn't settled. That leaves the list of stable charges and the levels (+2/+1), (0/−1) and (−1/−2) unsettled.", "A separate search, for the crystal's doping limits, found this defect lower in the first supercell, with a formation energy at the valence-band top of 3.44 eV at a charge of −1, 5.08 eV at −2, 6.41 eV at −3 and 7.87 eV at −4, though perhaps on another site. So a stable charge or a level may be missing or wrong here.", "These numbers aren't settled, and are only for information. The charges that came out stable are +2, +1, 0, −1 and −2. With the Fermi level at the valence-band top, the formation energy came out at 2.40 eV at a charge of +4, 1.88 eV at +3, 1.54 eV at +2, 3.94 eV at −1 and 5.30 eV at −2. Counted from the valence-band top, the runs put the level (+2/+1) at 0.49 eV, the level (0/−1) at 1.28 eV and the level (−1/−2) at 1.36 eV.", "An element's sites are numbered in the order in which the structure lists them. HSE06 may make the gap of a non-magnetic compound of Fe far too wide, as it does pyrite's by over 1 eV, so levels may lie nearer one edge or both than is given. The edges' error also passes into the formation energies of charged states, and of those with a shallow or localised carrier."]}, "run_times": {"this_property": ["Our DFT code, r²SCAN single point (24 atoms, 36 k-points): 13 s on 4 vCPUs (AMD EPYC).", "Our DFT code, HSE06 single point with band energies (24 atoms, 64 k-points, bands at 4 k-points): 3.9 min on 16 vCPUs (AMD EPYC).", "Our DFT code, r²SCAN single point with band energies (24 atoms, 64 k-points, bands at 4 k-points): 18 s on 4 vCPUs (AMD EPYC).", "Our DFT code, r²SCAN DFPT Γ-point phonons, permittivity and Born charges with their ground state (24 atoms, 72 k-points, further k-points of its own for the field's response): 91 s on 16 vCPUs (AMD EPYC).", "pydefect, finite-size charge corrections, 36 runs: 1 to 3 s each on 4 vCPUs (AMD EPYC), summing to 74 s.", "Its runs, timed or not, include those on the perfect crystal, and any on an element, but not those behind its hull of competing phases."]}}